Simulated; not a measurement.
{"conductor": "CoAl (CsCl type)", "space_group": "Pm-3m (221)", "shape": "a free-standing (110) film", "atoms_in_the_bare_cut's_repeat": "Al5Co5", "nominal_thickness_nm_at_PBEsol's_lattice": 1.0, "series": ["The (110) films of CoAl (CsCl type)", "Conductors' bare films of about 1.15 nm in thickness"], "about": "The ballistic conductance counts the channels that are open along the current, with the atoms at rest. It's the most that this perfect periodic structure could pass, with ideal contacts, and isn't a resistivity: a real line conducts far less once it's longer than a mean free path, and roughness can scatter its surface's states most.", "method": "Plane-wave PAW DFT in VASP, in PBEsol, r²SCAN and RPBE, at 450 eV, with the datasets Al and Co, about 15 Å of vacuum and no dipole correction. The structure is PBEsol's, and in r²SCAN and RPBE it's scaled evenly to that method's own bulk volume, without being relaxed again. The self-consistent run, which gives the work function, has a Gaussian smearing of 0.06 eV, and k-points that span 60 Å or more. In its fixed potential we took the bands and their slopes at 1432 k-points in PBEsol, on a mesh that is 3 times as fine near the Fermi level. Our own script then continued each level linearly across its cell of that mesh, found the chemical potential at 300 K, and averaged the number of open channels over the electrons' energies. The bulk's values are calculated likewise, along the same direction. The nominal thickness is that of a layer that holds the conductor's atoms at the bulk's mean volume for an atom. The excess energy is at 0 K, over as much of the bulk crystal as its atoms make. 1 fΩ m² is 10⁻¹⁵ Ω m², and one quantum is 77.5 µS.", "structure_found_by": "It's a flat cut through the crystal. It keeps PBEsol's bulk lattice along its plane, in the shortest repeat. PBEsol relaxed all its atoms, both as cut and from a shaken start with no symmetry. The shaken one ended no lower, to within 5 meV, so PBEsol then relaxed the other. Longer repeats and other packings weren't searched, so it needn't be the lowest form, and a real film might reconstruct or break up. PBEsol's relaxation has 0.1 eV of smearing, and k-points that span 40 Å or more. With those it also tried a start with parallel moments and one with mixed signs. No moment of 0.1 μB stayed that lowers the cell by 3 meV, so the final runs start with no spin.", "tests": "Our sums gave free electrons' exact conductance within 1% in one, two and three dimensions, but they can miscount at a node or a small gap, usually upwards, unless the mesh there is very fine. Several metals' bulk conductances are within about 1% of those that a second code, our DFT code, gave by another method, and CoSi's and CuAl2's within 3%. A finer mesh moved most tested bulks' by at most about 1%. In seven films, of Cu, Ru, Mo, NiAl, MoP, CoSi and NbAs, a cutoff of 600 eV, 5 Å more vacuum, denser k-points or a finer mesh for the bands moved r²SCAN's conductance by at most 1.1%, its excess energy by 0.4% and its work function by 0.03 eV (0.7%). ", "lab_check": "The conductance hasn't been checked against measurements. The work functions missed our check, on 24 clean faces of ten elements, in films of 1.5 nm or more, against Derry, Kern and Worth's recommended values (as arXiv:1902.07811 quotes them). On average r²SCAN's were 0.28 eV (5.9%) off, PBEsol's 0.20 eV (4.2%) and RPBE's 0.41 eV (8.7%), mostly too low, where our mark was 5%. Their changes between faces were 38 to 43% off, against a mark of 35%, though about 89% had the right sign.", "results": {"PBEsol": {"ballistic_conductance_along": {"[001]": {"in_quanta_of_2e2_over_h_per_nm_of_width": 10.4, "per_area_of_the_cross_section_per_fOhm_m2": 0.804, "the_bulk's_per_fOhm_m2": 0.486, "over_the_bulk's": 1.65, "quanta_with_the_chemical_potential_shifted_by_eV": {"-0.2": 11.4, "-0.1": 11.7, "+0.1": 9.42, "+0.2": 9.15}, "conductivity_over_the_bulk's_if_all_states_had_one_lifetime": 1.28}, "[1-10]": {"in_quanta_of_2e2_over_h_per_nm_of_width": 6.16, "per_area_of_the_cross_section_per_fOhm_m2": 0.478, "the_bulk's_per_fOhm_m2": 0.436, "over_the_bulk's": 1.1, "quanta_with_the_chemical_potential_shifted_by_eV": {"-0.2": 8.04, "-0.1": 7.8, "+0.1": 5.76, "+0.2": 7.39}, "conductivity_over_the_bulk's_if_all_states_had_one_lifetime": 0.892}}, "density_of_states_at_the_chemical_potential_per_eV_and_atom_of_the_conductor": 0.614, "the_bulk's_density_of_states": 0.343, "work_function_eV": 4.95, "excess_energy_eV_per_atom": 0.342, "excess_energy_per_nominal_surface_J_m2": 2.43}, "r²SCAN": {"lengths_scaled_by": 0.9994, "ballistic_conductance_along": {"[001]": {"in_quanta_of_2e2_over_h_per_nm_of_width": 10.5, "per_area_of_the_cross_section_per_fOhm_m2": 0.818, "the_bulk's_per_fOhm_m2": 0.416, "over_the_bulk's": 1.97, "quanta_with_the_chemical_potential_shifted_by_eV": {"-0.2": 10.5, "-0.1": 11.1, "+0.1": 9.13, "+0.2": 8.75}, "conductivity_over_the_bulk's_if_all_states_had_one_lifetime": 1.54}, "[1-10]": {"in_quanta_of_2e2_over_h_per_nm_of_width": 6.58, "per_area_of_the_cross_section_per_fOhm_m2": 0.511, "the_bulk's_per_fOhm_m2": 0.379, "over_the_bulk's": 1.35, "quanta_with_the_chemical_potential_shifted_by_eV": {"-0.2": 7.54, "-0.1": 7.69, "+0.1": 5.03, "+0.2": 5.47}, "conductivity_over_the_bulk's_if_all_states_had_one_lifetime": 1.02}}, "density_of_states_at_the_chemical_potential_per_eV_and_atom_of_the_conductor": 0.619, "the_bulk's_density_of_states": 0.299, "work_function_eV": 4.92, "excess_energy_eV_per_atom": 0.346, "excess_energy_per_nominal_surface_J_m2": 2.46}, "RPBE": {"lengths_scaled_by": 1.0172, "ballistic_conductance_along": {"[001]": {"in_quanta_of_2e2_over_h_per_nm_of_width": 10.2, "per_area_of_the_cross_section_per_fOhm_m2": 0.777, "the_bulk's_per_fOhm_m2": 0.467, "over_the_bulk's": 1.66, "quanta_with_the_chemical_potential_shifted_by_eV": {"-0.2": 10.8, "-0.1": 11.3, "+0.1": 9.21, "+0.2": 8.9}, "conductivity_over_the_bulk's_if_all_states_had_one_lifetime": 1.29}, "[1-10]": {"in_quanta_of_2e2_over_h_per_nm_of_width": 6.08, "per_area_of_the_cross_section_per_fOhm_m2": 0.464, "the_bulk's_per_fOhm_m2": 0.419, "over_the_bulk's": 1.11, "quanta_with_the_chemical_potential_shifted_by_eV": {"-0.2": 7.79, "-0.1": 7.74, "+0.1": 5.61, "+0.2": 7.47}, "conductivity_over_the_bulk's_if_all_states_had_one_lifetime": 0.896}}, "density_of_states_at_the_chemical_potential_per_eV_and_atom_of_the_conductor": 0.67, "the_bulk's_density_of_states": 0.374, "work_function_eV": 4.72, "excess_energy_eV_per_atom": 0.289, "excess_energy_per_nominal_surface_J_m2": 1.99}}, "agreement_on_the_conductance_per_area": {"[001]": {"range_across_methods_as_percent_of_their_mean": 5, "it_is": "above the bulk's in every method"}, "[1-10]": {"range_across_methods_as_percent_of_their_mean": 10, "it_is": "above the bulk's in every method"}}, "inside_the_film": {"about": "In PBEsol. The shares of the conductance along [001] weigh each state by its projections on the atoms' spheres, which favour d orbitals.", "layers": 5, "spacings_of_the_top_layers_in_the_bulk_and_here_A": [[1.996, 2.01], [1.996, 1.99], [1.996, 1.99]], "percent_of_the_conductance_by_layer_from_the_top": [["AlCo", 29.1], ["AlCo", 14.5], ["AlCo", 12.8], ["AlCo", 14.5], ["AlCo", 29.1]]}, "structure_in_PBEsol": {"repeat_A": [[2.8232, 0.0, 0.0], [0.0, 3.9926, 0.0]], "currents'_directions": {"[001]": [1.0, 0.0, 0.0], "[1-10]": [0.0, 1.0, 0.0]}, "atoms_A": [["Al", 1.412, 1.996, 7.404], ["Co", 0.0, 0.0, 7.596], ["Al", 1.412, 0.0, 9.504], ["Co", 0.0, 1.996, 9.515], ["Al", 1.412, 1.996, 11.5], ["Co", 0.0, 0.0, 11.5], ["Al", 1.412, 0.0, 13.496], ["Co", 0.0, 1.996, 13.485], ["Al", 1.412, 1.996, 15.596], ["Co", 0.0, 0.0, 15.404]]}, "run_times": ["PBEsol relaxation of a bulk crystal, in VASP (2 atoms): 5 s on 16 vCPUs (AMD EPYC).", "PBEsol bands of a bulk crystal, in VASP (2 atoms): 82 s on 16 vCPUs (AMD EPYC).", "r²SCAN relaxation of a bulk crystal, in VASP, 2 runs (2 atoms): 16 to 30 s each on 16 vCPUs (AMD EPYC).", "r²SCAN bands of a bulk crystal, in VASP (2 atoms): 194 s on 16 vCPUs (AMD EPYC).", "RPBE relaxation of a bulk crystal, in VASP, 2 runs (2 atoms): 6 to 12 s each on 16 vCPUs (AMD EPYC).", "RPBE bands of a bulk crystal, in VASP (2 atoms): 70 s on 16 vCPUs (AMD EPYC).", "PBEsol relaxation of a film, in VASP, 3 runs (10 atoms): 88 to 229 s each on 16 vCPUs (AMD EPYC, Intel Xeon).", "PBEsol single point of a film, in VASP, 2 runs (10 atoms): 119 to 192 s each on 16 vCPUs (AMD EPYC, Intel Xeon).", "PBEsol bands of a film, in VASP (10 atoms): 1,214 s on 16 vCPUs (Intel Xeon).", "PBEsol single point of a bulk crystal, in VASP (2 atoms): 19 s on 16 vCPUs (AMD EPYC).", "r²SCAN bands of a film, in VASP (10 atoms): 4,150 s on 16 vCPUs (Intel Xeon).", "r²SCAN single point of a bulk crystal, in VASP (2 atoms): 67 s on 16 vCPUs (AMD EPYC).", "RPBE bands of a film, in VASP (10 atoms): 1,973 s on 16 vCPUs (Intel Xeon).", "RPBE single point of a bulk crystal, in VASP (2 atoms): 67 s on 16 vCPUs (AMD EPYC)."]}